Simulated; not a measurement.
{"formula": "CsFeScTe3", "space_group": "P2_1/m", "property": "orbital make-up of the electronic states", "method": {"name": "r²SCAN+rVV10, with Löwdin's projections of the states", "program": "our DFT code", "known_error": "In our tests on 61 crystals, our DFT code and VASP agreed within 0.05 eV on a centre and 1 point on a share nine times in ten, but another choice of orbitals often changes a share by 10 to 60% of itself, and typically moves a centre by 0.1 eV, or by 0.3 for an early metal's d and 0.7 for a metal's p."}, "notes": ["Our DFT code projects the states on free atoms' orbitals, made orthogonal by Löwdin's method, and our own script averages over energy, so counts and shares are approximate.", "A shell's centre is the mean energy of the middle 80% of its filled states, over all its element's atoms, and its marks are the means around their 10% and 90% points. Its count includes its share of the bonds, so a formally empty shell has one too.", "Energies are from the valence-band top, and states are counted down to −12 eV, or −17 for Cs 5p, Sc 3d, Te 5s and Te 5p. A shell may have gaps between its marks, so its centre is a mean and needn't be a level. Weight in a distant band can pull a mark far out, and the centre too.", "The shares of the highest filled and the lowest empty state are means over any states that are degenerate with them. Those within 0.3 eV can differ, since a flatter band nearby can outweigh that state.", "The rest of the states lies in shells that aren't named, such as most elements' outer s, or in no orbital, as between the atoms. Most metals' empty p shells aren't projected on, so their neighbours' counts and shares take in part of that weight.", "The empty d shell of Cs isn't projected on, so the other atoms' shares take in part of that weight.", "The d shell of Sc is wide enough to take in part of the neighbours' states, so its weight in the filled states can be too high.", "These states are calculated without spin–orbit coupling, which would split Cs 5p and Te 5p.", "The remaining notes are on the crystal's structure and ground state.", "r²SCAN's large moments can open a gap in a chalcogenide or pnictide of Fe, Co or Ni that is really a metal, as FeSe is, though a real gap may also be over twice as wide.", "r²SCAN+rVV10 can choose the wrong magnetic order, or give one to a crystal that really has none.", "r²SCAN puts the magnetic metals Cr, Fe and Co too low in energy beside many of their compounds, so this crystal's energy above the hull may be too high."], "caution": "The crystal's structure or ground state is in some doubt; see the notes after the results.", "structure": {"cell": {"a": 10.201, "b": 4.189, "c": 10.547, "beta": 113.76}, "sites": [["Cs", "2e", 0.2124, 0.25, 0.2385], ["Fe", "2e", 0.0658, 0.25, 0.5817], ["Sc", "2e", 0.6643, 0.25, 0.1404], ["Te", "2e", 0.1276, 0.25, 0.8494], ["Te", "2e", 0.5267, 0.25, 0.8432], ["Te", "2e", 0.7839, 0.25, 0.4536]], "relaxed_in": "r²SCAN+rVV10", "starting_structure": "a calculated one from the Open Quantum Materials Database"}, "values": {"filled_shells": {"Cs 5p": {"electrons_per_atom": 6.0, "centre_eV": -9.2, "lower_mark_eV": -9.6, "upper_mark_eV": -9.0}, "Fe 3d": {"electrons_per_atom": 6.5, "centre_eV": -3.53, "lower_mark_eV": -5.0, "upper_mark_eV": -1.0}, "Sc 3d": {"electrons_per_atom": 1.7, "centre_eV": -2.37, "lower_mark_eV": null, "upper_mark_eV": -1.3}, "Te 5s": {"electrons_per_atom": 1.8, "centre_eV": -11.1, "lower_mark_eV": -11.8, "upper_mark_eV": -9.1}, "Te 5p": {"electrons_per_atom": 4.8, "centre_eV": -2.52, "lower_mark_eV": -4.3, "upper_mark_eV": -1.2}}, "shares_within_0.3_eV_of_the_valence_band_top_percent": {"Te 5p": 75, "Fe 3d": 17, "Sc 3d": 5, "the rest": 2}, "shares_within_0.3_eV_of_the_conduction_band_bottom_percent": {"Fe 3d": 68, "Te 5p": 15, "Sc 3d": 7, "the rest": 10}, "shares_of_the_highest_filled_state_percent": {"Te 5p": 81, "Fe 3d": 14, "Sc 3d": 4, "the rest": 1}, "shares_of_the_lowest_empty_state_percent": {"Fe 3d": 73, "Te 5p": 12, "Sc 3d": 6, "the rest": 8}}, "ground_state": {"method": "r²SCAN+rVV10", "program": "our DFT code", "energy_above_hull_meV_per_atom": 24, "magnetic_order": "antiferromagnetic", "kind_of_order_is_decided_in_this_method": false}, "notes_on_the_results": {"notes": ["Part of Sc 3d lies far down, among the s bands, which pull its lower mark down to −7.0 eV, so that isn't given as a value.", "The highest energy at which Cs 5p holds most of the states is −8.92 eV, and the next band begins 3.65 eV above that.", "The remaining notes are on the crystal's structure and ground state.", "The ground state's band edges weren't searched for again with spin–orbit coupling, so its gap with that may be too wide."]}, "run_times": {"this_property": ["Our DFT code, r²SCAN+rVV10 single point with density of states (24 atoms, 63 k-points, 234-point k-mesh for the density of states, spin-polarised): 7.6 min on 16 vCPUs (Intel Xeon)."]}}